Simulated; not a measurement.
{"formula": "AgScPaS4", "space_group": "Imma", "property": "effective masses", "method": {"name": "r²SCAN without spin–orbit coupling or phonons, as the bare bands' conductivity masses, averaged over each edge's carriers at 300 K", "program": "The DFT code and BoltzTraP2 26.3.1", "known_error": "We have no test on magnets or on bands as narrow as its holes', whose masses depend strongly on the functional, and whose real carriers often hop as small polarons."}, "notes": ["A carrier's mass is the harmonic mean over directions.", "The distance to the next band is the least at one k-point, among the states within 0.1 eV of the edge.", "The moments are held in their order, which a real crystal may have lost at 300 K. Another order, even of nearly the same energy, can halve or double a heavy mass.", "Values are capped at 50 mₑ. A heavier mass is only rough, and the interpolation's noise can make it far too light.", "In reality an actinide's 5f bands are much changed by spin–orbit coupling and by correlation, which are left out, so the figures for any edge that is made of them are only a rough guide.", "The remaining notes are on the crystal's structure and ground state.", "Few compounds of Pa have been made, so a missing competing phase is likelier than usual.", "A partly filled 5f shell has several states in r²SCAN, and a calculation can end in one that is up to 0.1 eV per atom above the lowest, with another gap and another ranking of the magnetic orders.", "r²SCAN puts the filled 5f levels of protactinium too high and the empty ones too low, so the real gap may be much wider than r²SCAN's.", "The ground state's band edges weren't searched for again with spin–orbit coupling, so its gap with that may be too wide. The ground state's two gaps alone don't show whether spin–orbit coupling has inverted the bands.", "With spin–orbit coupling a gap in r²SCAN is usually too narrow, unless the bands are inverted, so it needn't be nearer the real one than the gap without.", "r²SCAN can choose the wrong magnetic order, or give one to a crystal that really has none."], "caution": "Some of these results are doubtful; see the notes after them.", "structure": {"cell": {"a": 7.572, "b": 8.148, "c": 10.929}, "sites": [["Ag", "4e", 0, 0.25, 0.6477], ["Sc", "4c", 0.25, 0.25, 0.25], ["Pa", "4a", 0, 0, 0], ["S", "8h", 0, 0.0309, 0.2481], ["S", "8i", 0.2419, 0.25, 0.0115]], "relaxed_in": "r²SCAN", "starting_structure": "a calculated one from the Alexandria database"}, "values": {"electron_mass_mₑ": 0.52, "electron_masses_by_direction_mₑ": {"along b": 0.44, "along a": 0.52, "along c": 0.63}, "electron_density_of_states_mass_mₑ": 0.48, "effective_density_of_conduction_states_at_300_K_per_cm3": 8.3e+18, "distance_to_the_next_conduction_band_of_its_spin_eV": 0.05, "hole_mass_mₑ": "over 50", "hole_masses_by_direction_mₑ": {"along b": "over 50", "along c": "over 50", "along a": "over 50"}, "hole_density_of_states_mass_mₑ": 20, "effective_density_of_valence_states_at_300_K_per_cm3": 2.3e+21, "distance_to_the_next_valence_band_of_its_spin_eV": 0.0}, "ground_state": {"method": "r²SCAN", "program": "dft", "energy_above_hull_meV_per_atom": 37, "magnetic_order": "antiferromagnetic", "kind_of_order_is_decided_in_this_method": false}, "notes_on_the_results": {"notes": ["Spin–orbit coupling, which is left out, takes much of r²SCAN's gap, so the real masses may be far from these, and even several times lighter.", "Holes: 75 mₑ along b, 76 along c and 170 along a, with a harmonic mean of 93. Their density-of-states mass, with all bands and valleys, is 20.4 mₑ. At the edge's own wavevector, the next band of its spin lies 0.03 eV lower. Among the states within 0.1 eV of the edge, that vertical distance falls to zero.", "The gap of these bands, 0.17 eV, is well under HSE06's, 1.51, so their edges may be other states than the real ones, or have other shapes.", "The magnetic cell is twice as large as the crystal's primitive cell. That folds the bands, so the next band can be the same one, brought from another wavevector.", "The remaining notes are on the crystal's structure and ground state.", "The ground state's moments on protactinium are the spins alone, without the orbital moments that spin–orbit coupling brings. The real moments on protactinium, and their order, may be quite different, or they may vanish.", "The magnetic order is undecided, since the lowest states are too close to rank with confidence."]}, "run_times": {"this_property": ["r²SCAN single point with band energies, 5 runs (28 atoms, 144 k-points, spin-polarised): from 1.8 min (bands at 24 k-points) to 6.8 min (bands at 320 k-points) on 16 vCPUs (Intel Xeon), summing to 19 min.", "BoltzTraP2, band interpolation and Boltzmann transport (28 atoms, 14 bands, 155 irreducible k-points): 5 s on 4 vCPUs (Intel Xeon).", "Together these used 5.2 vCPU-hours."]}}